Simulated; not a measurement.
{"step": "CH3CH(CH2)CH3* → CH3C(CH2)CH3* + H*", "covered_by": "(Cp)*, 5 in the cell, or 2.7 a nm²", "abbreviations": {"CH3CH(CH2)CH3": "isobutyl, C4H9", "Cp": "cyclopentadienyl, C5H5"}, "face": "θ-CuAl₂(001)", "about": "Part of a network of reactions for the thermal atomic layer deposition of CuAl2 on itself. The slab was cut from the crystal at rev-vdW-DF2's lattice (a = 6.044, c = 4.870 Å), and is 7.1 Å thick, with its lowest 55% of atoms held and Al outermost. In rev-vdW-DF2 it had the lowest surface energy of 29 endings of 9 low-index faces that aren't polar, each in its smallest cell, at chemical potentials midway between those of the film's equilibria with its two neighbouring solids. In rev-vdW-DF2's tests of this slab with Cl, CO and an adatom, a finer k-mesh than the energies' moved an energy of adsorption by up to 0.07 eV (5.8%), a wider cell (where the site was the same) by 0.02 eV (1.8%), and more held layers by 0.10 eV (8.0%), where the percentages are of those energies' mean size. The film is taken to be this form of the crystal, though it may grow in another, or be amorphous.", "method": "Plane-wave PAW DFT in our DFT code. rev-vdW-DF2 made the structures and vibrations, from starts that learned potentials proposed, and r²SCAN+rVV10, optB88-vdW and RPBE are single points on those structures. optB88-vdW is close kin to rev-vdW-DF2, so their agreement shows little. RPBE has no dispersion, so it binds large fragments too weakly, to the slab and to each other. A star marks what is adsorbed. Energies are electronic, with no zero-point energy unless they say so. PET-MAD ran with D3 dispersion. The slab is Al80Cu30, with its lowest 60 atoms held, in a cell of 1.83 nm² by 25 Å, with a dipole correction. Its k-mesh is 2×2 shifted for structures and 3×3 for energies, which are extrapolated from a Gaussian smearing of 0.2 eV. Each energy had a search for lower electronic states. rev-vdW-DF2's also tested for a magnet, and the other methods have spin only where it found one. In a bond or a structure the slab's atoms are marked (s) and the layer's (l), and z is from the slab's highest atom under the layer alone. Atoms count as bonded within 1.22 times the sum of their covalent radii plus 0.1 Å, and hollows of different stacking aren't told apart. Wavenumbers are with the slab held still, so by the reduced mass the stretch of a bond to one of its atoms is too low, by up to about half where that atom is much the lighter. The layer is held still too, so the stretch of a heavy atom's bond to one of its light atoms can be several times too low. The layer's copies are spectators, and whatever the equation names is added to them. Every structure has that same count, which stay whole on the slab but are arranged anew, and its energy is taken against the layer alone, as its own search arranged it, which needn't be the lowest way. What is added can squeeze the spectators into the rest of a small cell, which can cost more than on a wide face at this coverage. Only a metal atom that is added, bare or in a complex, may bond to spectators, and not if one of its ligands is their like. Any other bond to one counts as another species, and so as another step. Whether such a layer would form, or last at a process's temperature, isn't tested here. Each reactant and product is at its lowest found, in a cell of its own with the whole layer.", "the_layer_alone_in_rev-vdW-DF2": {"copies_by_their_bonds": {"C to 1 Al (×3)": 4, "C to 1 Al (×2)": 1}}, "search": "The learned potential PET-MAD began 18 scans and 40 guesses with the bonds half made, tried tops in 80 further arrangements of the spectators, and refined the lowest. DFT tried 3 of its lowest paths, and a lower one may exist. Moves between sites, of the spectators too, are taken to be faster than the step.", "known_errors": ["Against 15 barriers of small molecules on Ru, Rh, Ir and NiAl, derived from measurements (three are those of functionals that match molecular beams, one of them RPBE), the mean absolute error was 0.41 eV (46% of the mean size) in rev-vdW-DF2, 0.50 (55%) in r²SCAN+rVV10, 0.35 (39%) in optB88-vdW and 0.16 (18%) in RPBE. On average rev-vdW-DF2 put the 7 from the gas 0.56 eV (77%) too low, the 5 splittings on the surface 0.29 eV (31%) too low and the 3 recombinations 0.28 eV (22%) too high. In rev-vdW-DF2, 29 differences between them of over 0.2 eV (0.87 on average) were 58% off, and 86% had the right sign. So rev-vdW-DF2 missed our pass mark (0.2 eV and 25%, with differences under 50% off and 85% right in sign). RPBE met it. Trends between faces are barely tested. No measured case had a halogen, a precursor or a large ligand, or was on Mo or a silicide.", "That check is of clean faces. Among spectators only two values were checked, water's binding among O on Ru and CO's barrier to burning among O on Rh (with 0.44 of a layer, against the measured 0.5), and the mean absolute error was 0.18 eV (20% of the mean size) in rev-vdW-DF2, 0.33 (37%) in r²SCAN+rVV10, 0.18 (21%) in optB88-vdW and 0.27 (30%) in RPBE. These are too few for a pass.", "A lower arrangement may exist. A fragment that is no step's reactant has seldom had such a start.", "Of 161 random states and tops on covered faces, a search twice as long from another seed found one lower by over 0.1 eV for 29 (18%), by 1.12 eV at most, and only a higher one for 25. It found one for 1 of the 2 that had none.", "In 14 random cases with no spin in the narrower cells, VASP's r²SCAN+rVV10 gave the saddles' heights over their two ends within 0.008 eV of this program's on average (1.0% of their mean size), and 0.04 eV at worst."], "outcome": "The top is a saddle that was converged on DFT's forces, with a negative curvature along its mode. DFT relaxations from its two sides gave the structures before and after it. Those could stop at 0.05 eV/Å, so either may be a shelf and no true minimum.", "top_above_the_reactants_eV": {"covered": {"rev-vdW-DF2": 1.21, "r²SCAN+rVV10": 1.25, "optB88-vdW": 1.21, "RPBE": 1.42, "range": "0.21 eV, 17% of their mean size (0.04 eV without RPBE)"}, "clean": {"rev-vdW-DF2": 0.9, "r²SCAN+rVV10": 0.96, "optB88-vdW": 0.9, "RPBE": 1.03}}, "top_above_the_products_eV": {"covered": {"rev-vdW-DF2": 1.28, "r²SCAN+rVV10": 1.5, "optB88-vdW": 1.28, "RPBE": 1.65, "range": "0.37 eV, 26% of their mean size (0.22 eV without RPBE)"}, "clean": {"rev-vdW-DF2": 0.63, "r²SCAN+rVV10": 0.78, "optB88-vdW": 0.68, "RPBE": 0.49}}, "reaction_energy_eV": {"covered": {"rev-vdW-DF2": -0.08, "r²SCAN+rVV10": -0.26, "optB88-vdW": -0.08, "RPBE": -0.22, "range": "0.18 eV, 112% of their mean size (0.18 eV without RPBE)", "signs": "agree"}, "clean": {"rev-vdW-DF2": 0.27, "r²SCAN+rVV10": 0.19, "optB88-vdW": 0.22, "RPBE": 0.54}}, "rise_of_the_top_from_the_clean_face_eV": {"rev-vdW-DF2": 1.2, "r²SCAN+rVV10": 1.2, "optB88-vdW": 1.09, "RPBE": 1.76, "range": "0.67 eV, 51% of their mean size (0.11 eV without RPBE)", "signs": "agree"}, "rates": {"about": "By transition-state theory, at kT/h over the highest in free energy of the top and the two sides, with no tunnelling, diffusion or count of equivalent paths. Where two fragments meet, a constant is per site, and is to be multiplied by both coverages. The adsorbate's atoms vibrate harmonically on a rigid slab, with imaginary modes and those under 50 cm⁻¹ raised to that, which understates the entropy of what is loosely bound. They leave out the layer's own vibrations and the entropy of its arrangements.", "°C": [200, 300, 400], "forward": {"rev-vdW-DF2_zero_point_change_to_the_top_eV": -0.16, "rev-vdW-DF2_prefactor_over_the_top_at_300_°C_per_s": "4.3e+12", "log10_rate_constant_per_s": {"rev-vdW-DF2": [1.4, 3.5, 4.9], "r²SCAN+rVV10": [1.0, 3.1, 4.6], "optB88-vdW": [1.4, 3.5, 4.9], "RPBE": [-0.9, 1.6, 3.3], "range": [2.3, 1.9, 1.6], "range_without_RPBE": [0.4, 0.4, 0.3]}}, "backward": {"rev-vdW-DF2_zero_point_change_to_the_top_eV": -0.02, "rev-vdW-DF2_prefactor_over_the_top_at_300_°C_per_s": "1.3e+11", "log10_rate_constant_per_s": {"rev-vdW-DF2": [-2.4, -0.1, 1.6], "r²SCAN+rVV10": [-4.7, -2.0, 0.0], "optB88-vdW": [-2.4, 0.0, 1.6], "RPBE": [-6.2, -3.2, -1.1], "range": [3.8, 3.2, 2.7], "range_without_RPBE": [2.3, 2.0, 1.6]}}}, "in_rev-vdW-DF2": {"apart": {"CH3CH(CH2)CH3*": "C to 1 Al", "CH3C(CH2)CH3*": "it lies clear of the slab", "H*": "H to 2 Al"}, "along_the_path": {"before": {"eV_against_the_top_on_the_structures_mesh": -1.22, "parting_C4–H5_Å": 1.1, "bonded": "C to 1 Al"}, "top": {"eV_against_the_top_on_the_structures_mesh": 0.0, "parting_C4–H5_Å": 1.98, "bonded": "C to 1 Al; H to 1 Al"}, "after": {"eV_against_the_top_on_the_structures_mesh": -0.42, "parting_C4–H5_Å": 3.32, "bonded": "H to 1 Al"}}, "at_the_top": {"bonds_to_the_slab_Å": {"C1–Al(s)": [2.25], "H5–Al(s)": [1.66]}, "own_bonds_Å": {"C1–C4": 1.41, "C4–C6": 1.5, "C4–C10": 1.49}, "bader_charge_e": -0.78, "bader_charges_e": {"C1": -0.42, "C4": 0.02, "C6": 0.03, "C10": 0.03}, "work_function_eV": {"the_layer_alone": 4.18, "with_it": 4.07}, "wavenumbers_cm-1": "351i 67 105 124 164 189 240 270 311 397 418 538 688 708 813 827 893 961 1002 1019 1029 1275 1306 1340 1352 1404 1410 1413 1431 1453 1531 2900 2904 2968 2980 2998 3019 3047 3061", "to_the_nearest_spectators_Å": ["H5–H(l) 1.91", "H2–H(l) 2.20", "H3–H(l) 2.44"], "structure_Å": "C1 0.00 0.00 2.25; H2 0.77 0.77 2.10; H3 -0.96 0.40 2.60; C4 0.43 -1.18 2.88; H5 0.35 -2.60 1.49; C6 1.88 -1.53 2.98; H7 2.03 -2.58 3.25; H8 2.35 -0.90 3.77; H9 2.42 -1.32 2.05; C10 -0.46 -1.86 3.86; H11 -0.31 -2.94 3.91; H12 -0.21 -1.45 4.86; H13 -1.53 -1.65 3.69; Al(s) -0.45 0.14 0.04; Al(s) 0.10 -2.76 -0.14; H(l) -0.87 -3.99 1.96; H(l) 2.96 0.80 2.31; H(l) -1.57 2.71 3.10"}}, "notes": ["CH3C(CH2)CH3* is bound differently on the clean face (C to 1 Al (×2)), so the two faces' values are of unlike states.", "Some of the clean face's values are from a cell of another width."], "run_times": ["a search for a fragment's layers with the learned potential PET-MAD (260 atoms): 10,960 s on 16 vCPUs (AMD EPYC).", "anneals by molecular dynamics, and relaxations with a learned potential, and not DFT (160 atoms): 106 s on one shared H100.", "relaxations with a learned potential, and not DFT (160 atoms): 2 s on one shared H100.", "rev-vdW-DF2 relaxation of a slab in our DFT code, 5 runs (160 atoms): 203 to 790 s each on 16 vCPUs (AMD EPYC, Intel Xeon).", "rev-vdW-DF2 single point on a slab in our DFT code, with a search for lower electronic states, 3 runs (160 to 173 atoms): 48 to 524 s each on 16 vCPUs (AMD EPYC, Intel Xeon).", "a search for a fragment's poses with the learned potential PET-MAD (123 atoms): 773 s on 16 vCPUs (AMD EPYC).", "a search for a step's saddles with the learned potential PET-MAD, 2 runs (123 to 173 atoms): 1,619 to 2,599 s each on 16 vCPUs (Intel Xeon).", "a search for a fragment's poses among spectators with the learned potential PET-MAD (173 atoms): 1,481 s on 16 vCPUs (Intel Xeon).", "rev-vdW-DF2 search for a saddle and its ends in our DFT code, with the learned potential PET-MAD choosing the steps (173 atoms): 2,469 s on 16 vCPUs (Intel Xeon).", "r²SCAN+rVV10 single point on a slab in our DFT code, with a search for lower electronic states, 2 runs (160 to 173 atoms): 414 to 816 s each on 16 vCPUs (AMD EPYC, Intel Xeon).", "optB88-vdW single point on a slab in our DFT code, with a search for lower electronic states, 2 runs (160 to 173 atoms): 131 to 156 s each on 16 vCPUs (AMD EPYC).", "RPBE single point on a slab in our DFT code, with a search for lower electronic states, 2 runs (160 to 173 atoms): 92 to 93 s each on 16 vCPUs (AMD EPYC).", "rev-vdW-DF2 force constants of an adsorbate by finite differences in our DFT code, 3 runs (173 atoms): 618 to 1,139 s each on 16 vCPUs (AMD EPYC, Intel Xeon)."]}